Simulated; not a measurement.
{"formula": "BaMg6Al2", "space_group": "P4/mmm", "property": "relaxed structure and formation energy", "method": {"name": "r²SCAN", "program": "dft", "known_error": "On alloys and other crystals with few anions or none in our tests, it missed measured formation enthalpies by 0.05 eV per atom and volumes by 1.5% on average. Its competing phases and elements may have used one too. Put on one zero, their energies agreed within 0.13 meV per atom in nine of ten, but about one magnetic run in fifty ended in another state."}, "notes": ["A learned potential took the relaxation's first steps, and DFT finished it. No distortion of lower symmetry was looked for, except any that an order of spins or orbitals brings, so the crystal may be unstable against one.", "The hull is built from a list of measured and predicted phases of these elements, in the same method. Most of those were relaxed by a learned potential and then loosely by DFT, which in a few left the potential's cell as it was.", "The states at the Fermi level are averaged over about 0.1 eV.", "A label such as Mg1 counts that element's sites, in the structure's order.", "The formation energy is relative to bcc Ba, hcp Mg and fcc Al.", "Our list of phases has no other structure of this formula, so none was compared."], "structure": {"cell": {"a": 4.817, "c": 9.764}, "sites": [["Ba", "1a", 0, 0, 0], ["Mg", "1b", 0, 0, 0.5], ["Mg", "1d", 0.5, 0.5, 0.5], ["Mg", "4i", 0, 0.5, 0.2953], ["Al", "2h", 0.5, 0.5, 0.1377]], "relaxed_in": "r²SCAN", "before_relaxation": {"source": "a calculated one from the Alexandria database", "space_group": "P4/mmm", "cell": {"a": 4.779, "c": 10.02}, "sites": [["Ba", "1a", 0, 0, 0], ["Mg", "1b", 0, 0, 0.5], ["Mg", "1d", 0.5, 0.5, 0.5], ["Mg", "4i", 0, 0.5, 0.293], ["Al", "2h", 0.5, 0.5, 0.1335]]}}, "values": {"formation_energy_eV_per_atom": -0.098, "energy_above_hull_meV_per_atom": 18, "cohesive_energy_eV_per_atom": 2.26, "band_gap_eV": 0.0, "states_at_fermi_level_per_eV_per_atom": 0.37, "unenhanced_sommerfeld_coefficient_mJ_per_K2_per_mol_of_atoms": 0.88, "density_g_per_cm3": 2.47, "volume_Å3_per_atom": 25.17, "magnetic_order": "none", "dimensions_of_bonding": 3, "is_polar": false, "nearest_neighbours_Å": {"Al–Al": 2.69, "Mg–Al": 2.86, "Mg–Mg": 3.13, "Ba–Al": 3.66}, "neighbours": {"Ba": "8 Al at 3.66 Å and 8 Mg at 3.76 Å", "Mg1": "12 Mg (8 at 3.13 and 4 at 3.41 Å) [cuboctahedron]", "Mg2": "12 Mg (8 at 3.13 and 4 at 3.41 Å)", "Mg3": "2 Al at 2.86 Å, 8 Mg (4 at 3.13 and 4 at 3.41 Å) and 2 Ba at 3.76 Å", "Al": "1 Al at 2.69 Å, 4 Mg at 2.86 Å and 4 Ba at 3.66 Å [1 more Mg at 3.54 Å]"}, "lowest_mixture_of_other_formulas": [{"formula": "BaMg11", "space_group": "I4_1/amd", "share_of_atoms": 0.667, "formation_energy_eV_per_atom": -0.057, "structure_is_from": "Alexandria"}, {"formula": "BaAl4", "space_group": "I4/mmm", "share_of_atoms": 0.278, "formation_energy_eV_per_atom": -0.28, "structure_is_from": "the Materials Project"}, {"formula": "Mg", "share_of_atoms": 0.056}], "energy_above_that_mixture_meV_per_atom": 18}, "notes_on_the_results": {"notes": ["The relaxed crystal is itself among the listed phases, one from Alexandria.", "No moments survive from a start with parallel spins."]}, "run_times": {"relaxation_and_ground_state": ["The learned potential PET-MAD, first guess at the structure, which DFT may not use (9 atoms): 11 s on 4 vCPUs (Intel Xeon).", "r²SCAN single point, 4 runs (9 atoms): from 3 s (144 k-points, light settings) to 13 s (75 k-points, spin-polarised) on 4 vCPUs, summing to 27 s.", "r²SCAN relaxation, 2 runs (9 atoms): 8 s (192 k-points, 7 steps) and 9 s (384 k-points, 5 steps) on 16 vCPUs (AMD EPYC).", "r²SCAN single point with band energies (9 atoms, 192 k-points, bands at 121 k-points): 12 s on 4 vCPUs (AMD EPYC).", "Together these used 7.9 vCPU-minutes."]}}